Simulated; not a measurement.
{"material": "amorphous Si₇₆B₂₄ oxide", "nominal_atomic_percent": {"B": 8.33, "O": 65.28, "Si": 26.39}, "how_its_cells_were_made": "The learned potential PET-MAD-S 1.6 cooled 6 melts of about 98 atoms (starting temperature 4500 K) at 120 K/ps, with its pressure corrected to DFT's, to 45% of their starting temperature, and then to 300 K in a few ps. VASP, in r²SCAN+rVV10 without spin, then relaxed each glass's atoms and volume at 0 K. Springs kept the hot anions from pairing. So fast a quench leaves more disorder than a real glass has, and the composition may really crystallise or unmix.", "cell": "Number 3 of 6. One cell's values scatter about the glass's.", "atoms_in_the_cell": {"B": 8, "O": 64, "Si": 26}, "structure": {"method": "A learned potential's quench, last relaxed in r²SCAN+rVV10 by our DFT code.", "cubic_cell_side_angstrom": 11.107, "positions_angstrom": {"B": [[1.11, 5.39, 10.74], [5.66, 9.25, 7.79], [2.58, 5.07, 7.47], [2.92, 3.19, 1.97], [5.32, 11.0, 0.85], [7.62, 2.47, 9.38], [3.56, 1.6, 0.23], [3.12, 8.86, 10.39]], "O": [[5.06, 2.47, 8.34], [6.92, 4.55, 4.31], [1.73, 10.78, 5.57], [1.56, 8.54, 4.12], [4.32, 8.53, 10.95], [2.34, 9.72, 11.1], [8.43, 10.06, 9.74], [2.39, 5.87, 10.84], [3.18, 6.26, 7.75], [9.06, 7.61, 10.0], [4.51, 8.57, 7.49], [8.44, 4.93, 6.45], [0.88, 4.03, 10.79], [10.9, 9.43, 10.62], [5.03, 10.59, 2.14], [5.38, 2.62, 3.27], [3.41, 7.8, 2.32], [0.5, 1.11, 3.72], [2.08, 3.44, 3.04], [10.96, 4.41, 2.02], [5.86, 0.47, 4.66], [8.52, 11.0, 5.42], [7.43, 3.71, 1.9], [0.04, 6.23, 10.63], [0.5, 1.95, 1.2], [0.15, 4.26, 4.58], [3.21, 1.1, 4.06], [8.35, 8.37, 5.17], [0.81, 10.56, 1.76], [1.98, 8.4, 6.69], [9.56, 0.53, 1.98], [4.51, 2.43, 5.77], [2.85, 3.91, 8.16], [1.66, 4.96, 6.48], [6.52, 10.7, 0.25], [8.38, 3.06, 8.41], [4.89, 6.23, 0.73], [3.54, 4.25, 1.43], [2.63, 8.37, 9.23], [10.72, 9.33, 5.88], [3.13, 1.94, 1.48], [1.48, 2.31, 5.8], [9.51, 3.05, 0.3], [9.87, 9.63, 3.51], [5.96, 4.33, 6.78], [4.46, 0.61, 0.07], [9.61, 5.35, 8.75], [5.84, 10.04, 8.89], [10.58, 3.55, 7.05], [6.48, 6.68, 5.76], [6.96, 1.83, 6.5], [3.14, 2.25, 10.21], [8.92, 9.13, 1.08], [7.28, 1.16, 9.26], [7.46, 10.29, 2.9], [4.54, 4.43, 10.05], [7.84, 2.08, 4.02], [5.99, 8.24, 1.9], [1.56, 6.08, 3.18], [5.83, 8.89, 4.38], [0.94, 8.04, 1.54], [6.68, 9.12, 6.9], [8.56, 5.4, 0.11], [7.16, 3.19, 10.46]], "Si": [[9.37, 9.62, 5.05], [9.59, 6.11, 10.16], [8.95, 10.17, 2.3], [3.9, 3.24, 9.18], [0.93, 4.6, 3.22], [5.65, 2.74, 6.86], [1.22, 9.25, 5.55], [3.07, 7.89, 7.76], [6.05, 9.52, 2.9], [6.9, 3.25, 3.34], [7.36, 0.99, 5.15], [0.7, 3.72, 6.01], [6.79, 8.25, 5.53], [6.98, 10.78, 9.79], [9.23, 4.21, 7.67], [0.06, 0.78, 2.21], [11.0, 3.36, 0.78], [4.62, 7.73, 1.23], [1.74, 1.08, 4.78], [9.33, 9.06, 10.62], [0.93, 9.41, 0.67], [4.7, 1.61, 4.38], [3.82, 5.18, 0.17], [6.97, 5.15, 5.81], [8.12, 3.88, 0.45], [1.86, 7.63, 2.82]]}}, "density": {"method": "The volume that VASP's r²SCAN+rVV10 gave after the learned potential's quench.", "known_error": "It was 4% from the measured density (root mean square) in 45 oxide glasses and dense films.", "g_per_cm3": 2.23}, "thermal_conductivity": {"method": "Calculated by the harmonic theory of Allen and Feldman, in r²SCAN+rVV10 without spin, by our plane-wave PAW DFT code. That relaxed the cell's atoms again at its volume, to 0.003 eV/Å, and found its force constants by perturbation theory, at 500 eV and Γ. They were interpolated to 4×4×4 wavevectors, with the long-ranged forces of the Born charges. A mode's diffusivity sums its couplings to the others by the heat flux, and we gave that sum's delta function a Gaussian's standard deviation of 1.6 meV, which is four spacings of the lower half of the modes. The modes have Bose–Einstein statistics, and the structure is frozen at every temperature. Anharmonicity, the long free paths of sound waves, any electrons' heat and a film's interfaces are left out.", "known_error": "It usually reads low, and it failed its check on films. For about 55 bulk oxide glasses at room temperature, it gave a median 0.8 of the measured value, and 0.65 to 1.1 for eight in ten. About a quarter of those were measured as diffusivities, which we multiplied by our own heat capacities. For 19 oxide and nitride films the median was 0.8 too, but that range was 0.5 to 1.6, and it predicted the changes between one laboratory's films no better than assuming none. In–Zn and In–Ga–Zn oxides read 0.45 to 0.75, and no oxide of Hf or Zr could be checked. Other temperatures are nearly unchecked, and the cold values can be much lower still, as Si₃N₄'s was at 100 K.", "at_300_k_w_per_m_k": 0.858, "along_x_y_and_z_at_300_k_w_per_m_k": [0.747, 0.939, 0.889], "by_temperature_w_per_m_k": {"100 K": 0.411, "150 K": 0.58, "200 K": 0.701, "250 K": 0.79, "300 K": 0.858, "400 K": 0.953, "500 K": 1.01, "600 K": 1.06}}, "dielectric_response": {"method": "Perturbation theory in r²SCAN+rVV10 by our DFT code, on a shifted 2×2×2 mesh, with the ions' part from the harmonic modes at Γ. One soft mode can dominate that part in a cell.", "known_error": "These weren't themselves checked against measurements. In 356 oxide cells both constants were a median 2% above those of a method in VASP, whose static constant erred by about 25% against measured oxides. That one was 1.6 to 1.8 times too high for five of nine films with much La or Zr, and only 0.4 to 0.6 of the four highest measured constants, those of Nb₂O₅, SrTa₂O₆, LaLuO₃ and a bismuth borate.", "electronic_dielectric_constant": 2.19, "static_dielectric_constant": 3.83, "mean_born_charges_e": {"B": 2.25, "O": -1.61, "Si": 3.26}}, "run_times": ["r²SCAN+rVV10 relaxation, perturbation theory with a field and Allen–Feldman sums in our DFT code (98 atoms): 346 s on 16 vCPUs (AMD EPYC)."]}